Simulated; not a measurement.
{"formula": "Hf2(CN2)N2", "space_group": "P-3m1", "property": "point defect", "of": {"defect": "Tm on Hf's site"}, "method": {"name": "r²SCAN supercell at one k-point, searched from several starting structures in PBEsol, relaxed in VASP, given its energies by single points in our DFT code, corrected for its size, and set against HSE06's band edges, with the 4f electrons of Tm held in the core, as many as Tm³⁺ has", "program": "VASP 6.6.1 for the supercells' structures, with our DFT code for their energies, our DFT code for the band edges and the permittivity, and pydefect 0.10.1 for the correction", "known_error": "This sort of defect wasn't checked systematically, but donors' levels deeper than 0.1 eV were 0.4 eV from measured ones on average, and anion vacancies' 0.6 eV; any level at which the 4f shell of Tm gains or loses an electron is missing, and so is any charge that needs one; formation energies were 0.5 eV off for Schottky and Frenkel pairs, nearly all in halides, and a like calculation of neutral oxygen vacancies was 0.8 eV off. All those tests but the oxygen vacancies' had VASP's energies for the supercells, and not our DFT code's. The cells weren't relaxed again in our DFT code, which would usually change the energies only slightly."}, "notes": ["Charges from +1 to −1 were calculated, in a supercell of 63 atoms whose images lie 10.1 Å apart. There, at one mean-value k-point, away from Γ, VASP relaxed nine defect structures with PBEsol, and then, with r²SCAN, the best at each charge that the defect held. A relaxation stops, often at its first step in the second functional, once it is predicted to gain under 4 meV more in the first or 8 meV in the second, and that gain is counted. One that runs out of steps may have up to 50 meV left. The size correction (after Kumagai and Oba) uses a static permittivity of 16.9 to 18.3 by axis.", "The 4f electrons of Tm are held in the core, so any band edge, level or trapping that they would bring is left out.", "This Tm has no valence electron left to give once the defect's charge is −1, so at +1 the further holes are on the host's atoms. Only the nearest neighbours are listed, so longer bonds may be left out. HSE06 often makes so wide a gap too narrow, by a few tenths of an eV or, in the widest, by over 2 eV, so levels may lie further from one edge or both than is given, and one just inside the true gap may be missed. The edges' error also passes into the formation energies of charged states, and of those with a shallow or localised carrier.", "The remaining notes are on the crystal's structure and ground state.", "The gap in r²SCAN is typically 20 to 30% too narrow, by our tests."], "caution": "Some of these results are doubtful; see the notes after them.", "structure": {"cell": {"a": 3.515, "c": 8.04}, "sites": [["Hf", "2d", "1/3", "2/3", 0.3358], ["C", "1a", 0, 0, 0], ["N", "2c", 0, 0, 0.1524], ["N", "2d", "1/3", "2/3", 0.6057]], "relaxed_in": "r²SCAN", "starting_structure": "a calculated one, made by putting other elements into a structure from the Materials Project or the Crystallography Open Database and relaxing it with the learned potential PET-OMat"}, "values": {"host_band_gap_eV": 3.54, "stable_charges": [1, -1], "transition_levels": [{"charges": "+1/-1", "above_valence_band_eV": null, "below_conduction_band_eV": null}], "formation_energy_with_fermi_level_at_valence_band_top_eV": {"+1": null, "-1": 2.46}, "formation_energy_with_fermi_level_in_mid_gap_eV": 0.69, "growth_for_these_energies": {"chemical_potentials_from_elements_at_0_K_eV": {"Tm": -4.62, "Hf": -4.06}, "in_equilibrium_with": ["elemental C", "solid Hf₃N₄ from the Materials Project", "solid Tm₂(CN₂)₃ (structure by analogy)"]}}, "ground_state": {"method": "r²SCAN", "program": "our DFT code", "energy_above_hull_meV_per_atom": 0, "magnetic_order": "none"}, "notes_on_the_results": {"notes": ["Aligned by the mean electrostatic potential, HSE06's valence-band top lies 0.42 eV below r²SCAN's, and its conduction-band bottom 0.32 eV above r²SCAN's, whose gap is 2.81 eV with the supercell's settings. These values leave out spin–orbit coupling, which hardly changes the ground state's gap. Unless it is said below, a deep level stays put while those edges move, so its depth changes by that edge's shift.", "The formation energies and levels are from single points in our DFT code with r²SCAN, at the same k-point, on the structures that VASP relaxed: the perfect cell's and the defect's at charges of +1 and −1, and also as the trapped hole distorts it. The elements' energies are our DFT code's too, as the chemical potentials are. The structures, the spins, the orbitals that decide which states count and the relaxation that follows a capture are VASP's. So are r²SCAN's own gap and band edges above. Our DFT code holds the 4f electrons of Tm in the core too, with an f projector that was set by agreement with VASP.", "At a charge of −1, it has 7 N at 2.20 to 2.55 Å, where Hf had 7 N at 2.08 to 2.51 Å. At a charge of +1, it has 7 N at 2.19 to 2.47 Å, where Hf had 7 N at 2.08 to 2.51 Å, and lies 0.5 Å off the site, and two N have formed a bond of 1.59 Å.", "By these energies the crystal can't form from N₂ at 1000 K and 1 bar (−1.03 eV for N), so the growth that needs the least of that gas is taken, whether or not it is the best.", "The following capture's numbers are only for information, and aren't settled, since one of its two states is never stable. At a charge of 0 the defect can capture an electron from the conduction-band bottom, which frees 3.25 eV. The atoms then move, by 2.9 amu^½ Å in mass-weighted distance, and give 0.75 eV to phonons, so the emission peaks at 2.50 eV. Of that relaxation, 0.22 eV is the correction for the cell's size, mostly for the ions' polarisation beyond it. The motion and its forces are only those within the cell. By the forces that set off that motion, the phonons' mean energy is 54 meV, and so the Huang–Rhys factor is 14. That makes the band 0.47 eV wide at half its height in the cold, and 0.54 eV at 300 K. The two states' parabolas cross 2.1 eV up, which is the classical barrier to capture without light. Any error in HSE06's gap passes into these energies. This capture is at the level (0/−1), 0.29 eV above the valence-band top and 3.25 eV below the conduction-band bottom. That isn't among the levels above, since the state at a charge of 0 didn't come out stable. In that state the hole traps itself. It is shared by two N, which close from 2.63 to 2.46 Å and hold 23% and 21% of its orbital.", "With the Fermi level at the valence-band top, the formation energy is 2.17 eV at a charge of 0. By these runs that charge is never stable.", "With the Fermi level less than 1.08 eV below the conduction-band bottom its energy is below zero, so it would form until it had pushed the Fermi level back.", "With two or more holes, this defect may have a lower structure than the search found, since the atoms around it can then bond or move in more ways than were tried. So the values that this is likeliest to change aren't given, and the others are for the structures that were found."]}, "run_times": {"this_property": ["Our DFT code, r²SCAN single point, 2 runs: 6 s (7 atoms, 144 k-points) and 21 s (63 atoms, 1 k-point) on 4 vCPUs.", "Our DFT code, r²SCAN single point, 3 runs (63 atoms, 1 k-point, charged cell): 13 to 14 s each on 16 vCPUs (Intel Xeon), summing to 41 s.", "Our DFT code, HSE06 single point with band energies (7 atoms, 144 k-points, bands at 1 k-point): 23 s on 16 vCPUs (AMD EPYC).", "Our DFT code, r²SCAN single point with band energies, 2 runs (7 atoms, 243 k-points): 6 s (bands at 4 k-points) and 10 s (bands at 19 k-points) on 4 vCPUs.", "Our DFT code, r²SCAN DFPT Γ-point phonons, permittivity and Born charges with their ground state (7 atoms, 144 k-points, further k-points of its own for the field's response): 16 s on 16 vCPUs (AMD EPYC).", "pydefect, finite-size charge corrections, 12 runs: 2 to 6 s each on 4 vCPUs, summing to 35 s.", "Its runs, timed or not, include those on the perfect crystal, and any on an element, but not those behind its hull of competing phases."]}}